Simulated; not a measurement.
{"formula": "RbNiPuS3", "space_group": "Cmcm", "property": "orbital make-up of the electronic states", "method": {"name": "r²SCAN, with Löwdin's projections of the states", "program": "our DFT code", "known_error": "In our tests on 61 crystals, our DFT code and VASP agreed within 0.05 eV on a centre and 1 point on a share nine times in ten, but another choice of orbitals often changes a share by 10 to 60% of itself, and typically moves a centre by 0.1 eV, or by 0.3 for an early metal's d and 0.7 for a metal's p."}, "notes": ["Our DFT code projects the states on free atoms' orbitals, made orthogonal by Löwdin's method, and our own script averages over energy, so counts and shares are approximate.", "A shell's centre is the mean energy of the middle 80% of its filled states, over all its element's atoms, and its marks are the means around their 10% and 90% points. Its count includes its share of the bonds, so a formally empty shell has one too.", "Energies are from the valence-band top, and states are counted down to −12 eV, or −17 for Rb 4p, Pu 6d and S 3p. A shell may have gaps between its marks, so its centre is a mean and needn't be a level. Weight in a distant band can pull a mark far out, and the centre too.", "In reality the 5f states of Pu are much changed by spin–orbit coupling and by correlation, which are left out, so their figures are only a rough guide.", "The shares of the highest filled and the lowest empty state are means over any states that are degenerate with them. Those within 0.3 eV can differ, since a flatter band nearby can outweigh that state.", "The rest of the states lies in shells that aren't named, such as most elements' outer s, or in no orbital, as between the atoms. Most metals' empty p shells aren't projected on, so their neighbours' counts and shares take in part of that weight.", "The d shell of Pu is wide enough to take in part of the neighbours' states, so its weight in the filled states can be too high.", "These states are calculated without spin–orbit coupling, which would split Rb 4p.", "The remaining notes are on the crystal's structure and ground state.", "A partly filled 5f shell has several states in r²SCAN, and a calculation can end in one that is up to 0.1 eV per atom above the lowest, with another gap and another ranking of the magnetic orders.", "r²SCAN puts the filled 5f levels of plutonium too high and the empty ones too low, so the real gap may be much wider than r²SCAN's.", "r²SCAN can choose the wrong magnetic order, or give one to a crystal that really has none."], "caution": "The crystal's structure or ground state is in some doubt; see the notes after the results.", "values": {"filled_shells": {"Rb 4p": {"electrons_per_atom": 6.0, "centre_eV": -11.27, "lower_mark_eV": -11.5, "upper_mark_eV": -11.2}, "Ni 3d": {"electrons_per_atom": 8.6, "centre_eV": -2.07, "lower_mark_eV": -4.1, "upper_mark_eV": -0.6}, "Pu 6d": {"electrons_per_atom": 2.4, "centre_eV": null, "lower_mark_eV": null, "upper_mark_eV": -1.4}, "Pu 5f": {"electrons_per_atom": 5.2, "centre_eV": -1.37, "lower_mark_eV": -2.9, "upper_mark_eV": -0.5}, "S 3p": {"electrons_per_atom": 4.6, "centre_eV": -3.22, "lower_mark_eV": -4.8, "upper_mark_eV": -1.2}}, "shares_within_0.3_eV_of_the_valence_band_top_percent": {"Ni 3d": 47, "Pu 5f": 31, "S 3p": 14, "Pu 6d": 6, "the rest": 3}, "shares_within_0.3_eV_of_the_conduction_band_bottom_percent": {"Pu 5f": 71, "Ni 3d": 16, "S 3p": 9, "Pu 6d": 2, "the rest": 3}, "shares_of_the_highest_filled_state_percent": {"Ni 3d": 68, "S 3p": 17, "Pu 6d": 14, "the rest": 2}, "shares_of_the_lowest_empty_state_percent": {"Pu 5f": 70, "Ni 3d": 16, "S 3p": 10, "the rest": 4}, "other_spins_edge_below_the_valence_band_top_eV": 0.48, "other_spins_edge_above_the_conduction_band_bottom_eV": 1.36, "top_and_bottom_have_opposite_spins": false}, "structure": {"cell": {"a": 3.986, "b": 14.41, "c": 10.369}, "sites": [["Rb", "4c", 0, 0.2609, 0.25], ["Ni", "4c", 0, 0.5347, 0.25], ["Pu", "4a", 0, 0, 0], ["S", "4c", 0, 0.9512, 0.25], ["S", "8f", 0, 0.3812, 0.5658]], "relaxed_in": "r²SCAN", "starting_structure": "a calculated one from the Open Quantum Materials Database"}, "ground_state": {"method": "r²SCAN", "program": "our DFT code", "energy_above_hull_meV_per_atom": 0, "magnetic_order": "ferrimagnetic", "kind_of_order_is_decided_in_this_method": false}, "notes_on_the_results": {"notes": ["Part of Pu 6d lies far down, among the s bands, which pull its lower mark down to −13.1 eV, and can pull its centre too, which comes out at −5.28 eV, so neither is given as a value.", "The highest energy at which Rb 4p holds most of the states is −11.08 eV, and the next band begins 5.20 eV above that.", "The remaining notes are on the crystal's structure and ground state.", "The ground state's moments on plutonium are the spins alone, without the orbital moments that spin–orbit coupling brings. The real moments on plutonium, and their order, may be quite different, or they may vanish.", "The magnetic order is undecided, since the lowest states are too close to rank with confidence."]}, "run_times": {"this_property": ["Our DFT code, r²SCAN single point with density of states (12 atoms, 324 k-points, 1,350-point k-mesh for the density of states, spin-polarised): 2.2 min on 16 vCPUs (Intel Xeon)."]}}